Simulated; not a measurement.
{"formula": "BaZn5", "space_group": "Pnma", "property": "relaxed structure and formation energy", "method": {"name": "r²SCAN", "program": "dft", "known_error": "On alloys and other crystals with few anions or none in our tests, it missed measured formation enthalpies by 0.05 eV per atom and volumes by 1.5% on average. Its competing phases and elements may have used any of our builds. Put on one zero, their energies agreed within 0.13 meV per atom in nine of ten, but about one magnetic run in fifty ended in another state."}, "notes": ["A learned potential took the relaxation's first steps, and DFT finished it. No distortion of lower symmetry was looked for, except any that an order of spins or orbitals brings, so the crystal may be unstable against one.", "The hull is built from a list of measured and predicted phases of these elements, in the same method. Most of those were relaxed by a learned potential and then loosely by DFT, which in a few left the potential's cell as it was.", "The states at the Fermi level are averaged over about 0.1 eV.", "A label such as Zn1 counts that element's sites, in the structure's order.", "The formation energy is relative to bcc Ba and hcp Zn."], "values": {"formation_energy_eV_per_atom": -0.26, "energy_above_hull_meV_per_atom": 0, "cohesive_energy_eV_per_atom": 1.83, "band_gap_eV": 0.0, "states_at_fermi_level_per_eV_per_atom": 0.42, "unenhanced_sommerfeld_coefficient_mJ_per_K2_per_mol_of_atoms": 0.99, "density_g_per_cm3": 6.55, "volume_Å3_per_atom": 19.61, "magnetic_order": "none", "dimensions_of_bonding": 3, "is_polar": false, "nearest_neighbours_Å": {"Zn–Zn": 2.55, "Ba–Zn": 3.36}, "neighbours": {"Ba": "19 Zn at 3.36 to 3.92 Å and 2 Ba at 3.76 Å", "Zn1": "7 Zn at 2.55 to 2.94 Å and 4 Ba (1 at 3.39, 2 at 3.41 and 1 at 3.92 Å)", "Zn2": "8 Zn at 2.60 to 2.94 Å and 3 Ba (2 at 3.36 and 1 at 3.46 Å)", "Zn3": "7 Zn at 2.56 to 2.91 Å and 4 Ba (2 at 3.45, 1 at 3.46 and 1 at 3.82 Å)", "Zn4": "8 Zn at 2.55 to 2.65 Å and 4 Ba (1 at 3.67, 2 at 3.76 and 1 at 3.82 Å)"}, "lowest_mixture_of_other_formulas": [{"formula": "BaZn3", "space_group": "Pmmn", "share_of_atoms": 0.533, "formation_energy_eV_per_atom": -0.223, "structure_is_from": "OQMD"}, {"formula": "BaZn13", "space_group": "Fm-3c", "share_of_atoms": 0.467, "formation_energy_eV_per_atom": -0.216, "structure_is_from": "the Materials Project"}], "energy_above_that_mixture_meV_per_atom": -40}, "structure": {"cell": {"a": 13.139, "b": 5.279, "c": 6.786}, "sites": [["Ba", "4c", 0.083, 0.25, 0.1137], ["Zn", "4c", 0.2856, 0.25, 0.4222], ["Zn", "4c", 0.2934, 0.25, 0.8068], ["Zn", "4c", 0.4836, 0.25, 0.9146], ["Zn", "8d", 0.1488, 0.5009, 0.6264]], "relaxed_in": "r²SCAN", "before_relaxation": {"source": "a guess, made by putting other elements into another crystal's structure, and relaxing or resizing it with learned potentials", "space_group": "Pnma", "cell": {"a": 13.164, "b": 5.25, "c": 6.781}, "sites": [["Ba", "4c", 0.0817, 0.25, 0.1216], ["Zn", "4c", 0.2902, 0.25, 0.433], ["Zn", "4c", 0.2903, 0.25, 0.816], ["Zn", "4c", 0.4819, 0.25, 0.9085], ["Zn", "8d", 0.148, 0.5005, 0.6316]]}}, "notes_on_the_results": {"notes": ["Another structure of this formula, one from the Materials Project in space group Cmcm, is level with the crystal, and has nearly the same volume.", "The relaxed crystal is itself among the listed phases, one built by analogy with a form of SrZn₅.", "No lower state came from starting with parallel spins."]}, "run_times": {"relaxation_and_ground_state": ["The learned potential PET-MAD, first guess at the structure, which DFT may not use (24 atoms): 9 s on 4 vCPUs (AMD EPYC).", "r²SCAN single point, 2 runs (24 atoms): 34 s (80 k-points, light settings) and 48 s (24 k-points, spin-polarised) on 4 vCPUs (Intel Xeon).", "r²SCAN single point, 3 runs (24 atoms): from 11 s (80 k-points, spin-polarised, light settings) to 25 s (210 k-points) on 16 vCPUs, summing to 60 s.", "r²SCAN relaxation (24 atoms, 80 k-points, 5 steps): 55 s on 16 vCPUs (Intel Xeon).", "r²SCAN single point with band energies (24 atoms, 96 k-points, bands at 108 k-points): 53 s on 16 vCPUs (Intel Xeon).", "Together these used 51 vCPU-minutes."]}}